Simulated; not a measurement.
{"formula": "CaLaMnNbO6", "space_group": "Pc", "property": "Bader charges", "method": {"name": "r²SCAN+U (U = 1.7 eV on Mn), with Bader's analysis of the density", "program": "our DFT code", "known_error": "In our tests on over 100 crystals, our DFT code's and VASP's mean charges of an element differed by 0.01 e in the median, and by about 0.3 e at most, in perchlorates, where our DFT code's match a calculation with all the electrons."}, "notes": ["Sites are numbered by element in the order of the structure's list, and are given only where an element's atoms differ by 0.05 e or more.", "A Bader charge is not an oxidation state: in a salt it's usually smaller, and in an alloy it also counts how the atoms share the space.", "Our own script averages the atoms' charges, and gives any maximum of the density on a bond between two like atoms of a non-metal or metalloid to those atoms.", "The remaining notes are on the crystal's structure and ground state.", "In our tests on oxides of divalent Mn or Ni, the gap in r²SCAN with a U was mostly too narrow, by up to 1.8 eV.", "r²SCAN+U can choose the wrong magnetic order, or give one to a crystal that really has none."], "caution": "The crystal's structure or ground state is in some doubt; see the notes after the results.", "structure": {"cell": {"a": 6.045, "b": 6.23, "c": 9.45, "beta": 129.16}, "sites": [["Ca", "2a", 0, 0.1552, 0], ["La", "2a", 0.4985, 0.1495, 0.4985], ["Mn", "2a", 0.2357, 0.3102, 0.7517], ["Nb", "2a", 0.8103, 0.3007, 0.2485], ["O", "2a", 0.0195, 0.0548, 0.7564], ["O", "2a", 0.1034, 0.2274, 0.5031], ["O", "2a", 0.1359, 0.3812, 0.2483], ["O", "2a", 0.5413, 0.1103, 0.2378], ["O", "2a", 0.6109, 0.2273, 0.9927], ["O", "2a", 0.6988, 0.424, 0.7496]], "relaxed_in": "r²SCAN+U (U = 1.7 eV on Mn)", "starting_structure": "a calculated one from the Alexandria database"}, "values": {"mean_charges_e": {"Ca": 1.61, "La": 2.16, "Mn": 1.49, "Nb": 2.78, "O": -1.34}, "charges_of_unlike_sites_e": {"O1": -1.43, "O2": -1.32, "O3": -1.36, "O4": -1.34, "O5": -1.33, "O6": -1.25}, "mean_basin_volumes_Å3": {"Ca": 12.1, "La": 18.2, "Mn": 11.8, "Nb": 9.6, "O": 14.4}}, "ground_state": {"method": "r²SCAN+U", "program": "our DFT code", "energy_above_hull_meV_per_atom": 50, "magnetic_order": "antiferromagnetic"}, "notes_on_the_results": {"notes": ["The remaining notes are on the crystal's structure and ground state.", "The crystal lies 50 meV per atom above another structure of this formula, one from the Materials Project in space group Pc too but with its atoms arranged differently."]}, "run_times": {"this_property": ["Our DFT code, r²SCAN+U single point with Bader charges (40 atoms, 75 k-points, spin-polarised): 2.9 min on 16 vCPUs (Intel Xeon)."]}}